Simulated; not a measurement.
{"formula": "BeCdSn2P4", "space_group": "I-4", "property": "lattice thermal conductivity", "of": {"temperature_K": 300}, "method": {"name": "the phonons' Boltzmann equation with three-phonon, four-phonon and isotope scattering, and wave-like tunnelling between branches, on forces from r²SCAN", "program": "The DFT code, phono3py 4.13 and FourPhonon 1.3, with our own scripts for the force constants", "known_error": "In our test of r²SCAN near 300 K on 44 crystals that are bonded in three dimensions, it lay typically 13% above single crystals' measured values and 50% above polycrystals', and one in ten was off by a factor of 2."}, "notes": ["Be and Cd are ordered here on sites with like surroundings, over which a real sample may mix them at random. The conductivity is the ordered model's. Scattering by disorder is left out, so the disordered alloy's may be several times lower, above all where it mixes unlike masses.", "The conductivity is a mean over directions, for the perfect lattice as it is at 0 K, whether or not that survives to this temperature.", "The force constants were fitted to the forces in 178 randomly displaced supercells, with Born charges found by perturbation theory with r²SCAN.", "The strongest bonds set the cubic forces' share, which says little of a loosely held atom.", "The carriers' medians are weighted by the heat that each mode carries, and that of the free path needn't be the product of the other two. These medians follow whichever modes still carry the heat, so more scattering can raise them.", "Branches are counted from the lowest at each wavevector.", "The phonons' mesh has 1,210 wavevectors, and a listed mode's share of the heat is that of all its equivalent wavevectors together. The modes nearest Γ also stand for the longer waves that the mesh misses, so their shares, and those of the lowest frequencies, depend on the mesh.", "The grains' walls are taken to scatter every phonon. The values by axis within one grain have the bulk crystal's tunnelling.", "An element's sites are numbered in the order in which the structure lists them.", "Wavevectors q are in the reciprocal axes of the conventional cell.", "The values leave out spin–orbit coupling.", "The remaining notes are on the crystal's structure and ground state.", "The gap in r²SCAN is typically 20 to 30% too narrow, by our tests."], "structure": {"cell": {"a": 5.638, "c": 11.347}, "sites": [["Be", "2a", 0, 0, 0], ["Cd", "2c", 0, 0.5, 0.25], ["Sn", "2b", 0, 0, 0.5], ["Sn", "2d", 0, 0.5, 0.75], ["P", "8g", 0.2232, 0.2279, 0.8858]], "relaxed_in": "r²SCAN", "starting_structure": "a calculated one from the Open Quantum Materials Database"}, "values": {"conductivity_W_per_m_K": 18, "conductivity_by_axis_W_per_m_K": {"a": 18, "b": 18, "c": 17}, "isotopically_pure_conductivity_W_per_m_K": 19, "conductivity_in_100_nm_grains_W_per_m_K": 5.5, "conductivity_by_axis_within_one_100_nm_grain_W_per_m_K": {"a": 6.0, "b": 6.0, "c": 4.6}, "frequency_below_which_heat_is_carried_in_100_nm_grains_cm-1": {"50%": 63, "90%": 117}, "percent_of_heat_by_the_lowest_three_branches_in_100_nm_grains": 64, "lattice_thermal_diffusivity_mm2_per_s": 11, "isochoric_heat_capacity_MJ_per_m3_K": 1.6, "heat_carriers": {"median_free_path_nm": 390, "median_speed_km_per_s": 2.5, "median_lifetime_ps": 130, "percent_of_heat_capacity_that_carries_half_the_heat": 0.51}, "frequency_below_which_heat_is_carried_cm-1": {"50%": 40, "90%": 87}, "percent_of_heat_by_frequency_cm-1": {"0 to 20": 13, "20 to 40": 36, "40 to 60": 27, "60 to 80": 11, "80 to 100": 5, "100 to 120": 4, "over 120": 3}, "percent_of_heat_by_branch": {"1": 33, "2": 23, "3": 31, "4": 2, "5": 3, "6": 2, "7 to 24": 7}, "modes_that_carry_the_most_heat": [{"branch": 3, "at": "q = (1/11, 0, 0)", "equivalent_wavevectors": 4, "frequency_cm-1": 26, "speed_km_per_s": 4.8, "lifetime_ps": 370, "percent_of_heat": 6.3}, {"branch": 3, "at": "q = (1/11, 0, 1/5)", "equivalent_wavevectors": 8, "frequency_cm-1": 42, "speed_km_per_s": 5.0, "lifetime_ps": 170, "percent_of_heat": 5.5}, {"branch": 3, "at": "q = (0, 0, 1/5)", "equivalent_wavevectors": 2, "frequency_cm-1": 30, "speed_km_per_s": 4.9, "lifetime_ps": 440, "percent_of_heat": 4.5}, {"branch": 1, "at": "q = (1/11, 0, 1/5)", "equivalent_wavevectors": 8, "frequency_cm-1": 20, "speed_km_per_s": 2.4, "lifetime_ps": 530, "percent_of_heat": 4.3}, {"branch": 1, "at": "q = (1/11, 0, 0)", "equivalent_wavevectors": 4, "frequency_cm-1": 17, "speed_km_per_s": 3.2, "lifetime_ps": 460, "percent_of_heat": 3.4}, {"branch": 3, "at": "q = (1/11, 1/11, 0)", "equivalent_wavevectors": 4, "frequency_cm-1": 40, "speed_km_per_s": 4.9, "lifetime_ps": 210, "percent_of_heat": 3.2}, {"branch": 3, "at": "q = (1/11, 1/11, 1/5)", "equivalent_wavevectors": 8, "frequency_cm-1": 53, "speed_km_per_s": 5.0, "lifetime_ps": 96, "percent_of_heat": 2.8}, {"branch": 1, "at": "q = (1/11, 1/11, 0)", "equivalent_wavevectors": 4, "frequency_cm-1": 18, "speed_km_per_s": 2.3, "lifetime_ps": 580, "percent_of_heat": 2.0}], "heat_capacity_weighted_anharmonic_linewidth_percent_of_frequency": 0.53, "cubic_forces_at_classical_thermal_displacements_percent_of_harmonic": 17, "four_phonon_percent_of_heat_carrying_phonons_scattering": 8, "tunnelling_percent_of_conductivity": 0}, "ground_state": {"method": "r²SCAN", "program": "dft", "energy_above_hull_meV_per_atom": 28, "magnetic_order": "none"}, "notes_on_the_results": {"notes": ["The conductivity would be 9% higher without four-phonon scattering, and unchanged in the relaxation-time approximation.", "Our own correction for the longest sound waves, which phono3py's mesh samples poorly, gives 16% of the conductivity.", "By the fitted force constants, the lowest optical mode at Γ is 82 cm⁻¹, moving the atoms mostly perpendicular to c, with 43% of its kinetic energy on Sn (40% on Sn1), 39% on Cd and 16% on P; and the lowest mode of the waves that double the cell, at q = (1/2, 1/2, 0), is 56 cm⁻¹, moving the atoms mostly perpendicular to c, with 54% of its kinetic energy on Cd, 30% on Sn (30% on Sn2) and 16% on P.", "A separate calculation of its harmonic spectrum, by frozen waves, found no imaginary mode at its own wavevectors."]}, "run_times": {"this_property": ["Drawing of randomly displaced supercells: 1 s on 4 vCPUs (AMD EPYC).", "r²SCAN single point, 66 runs: from 8 s to 18 s (both of those: 40 atoms, 9 k-points) on 16 vCPUs (AMD EPYC), summing to 12 min.", "r²SCAN single point, 116 runs: from 13 s (24 atoms, 9 k-points) to 35 s (32 atoms, 12 k-points) on 4 vCPUs (AMD EPYC), summing to 41 min.", "r²SCAN DFPT permittivity and Born charges with their ground state (8 atoms, 128 k-points, 432-point k-mesh for the density and further k-points of its own for the field's response): 62 s on 16 vCPUs (AMD EPYC).", "phono3py and FourPhonon, phonon Boltzmann transport with three-phonon scattering and randomly sampled four-phonon processes, after a fit of force constants to given forces (8 atoms, 1,210 three-phonon q-points): 3.3 min on 16 vCPUs (Intel Xeon).", "Together these used 7.1 vCPU-hours."]}}